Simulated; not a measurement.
{"formula": "SrRhO2", "space_group": "Cmcm", "property": "magnetic moments under pressure", "method": {"name": "r²SCAN, from cells of slightly less and more volume with the shape and atoms relaxed, at 0 K", "program": "dft", "known_error": "In our tests of r²SCAN on three strongly magnetic metals, the net moment's fall with pressure was within 12% of the measured one in two of them, but three times too small in YFe₂, and in 29 crystals whose d ln m/d ln V was 1 or more, another meta-GGA found no magnetic order in half, and typically differed by a factor of two in the rest."}, "notes": ["The remaining notes are on the crystal's structure and ground state.", "Without a U, r²SCAN can turn an insulating oxide or halide with moments into a metal.", "r²SCAN can give a metal moments that are too large, or that the real one lacks, and can choose the wrong order."], "caution": "Some of these results are doubtful; see the notes after them.", "values": {"log_moment_slope_with_log_volume": 0.18, "hydrostatic_bulk_modulus_GPa": 90.1}, "structure": {"cell": {"a": 5.582, "b": 8.685, "c": 4.989}, "sites": [["Sr", "4c", 0, 0.3492, 0.25], ["Rh", "4a", 0, 0, 0], ["O", "8g", 0.2391, 0.0984, 0.25]], "relaxed_in": "r²SCAN", "starting_structure": "a calculated one from the Alexandria database"}, "ground_state": {"method": "r²SCAN", "program": "dft", "energy_above_hull_meV_per_atom": 80, "magnetic_order": "ferromagnetic", "kind_of_order_is_decided_in_this_method": false}, "notes_on_the_results": {"notes": ["With 2% less and more volume (steps of 0.02 in ln V), and the shape and atoms relaxed, in the same magnetic order, the pressure changes by +1.89 and −1.71 GPa, which is a bulk modulus of 90.1 GPa. Each 1% of volume changes a by 0.39%, b by 0.32% and c by 0.29%.", "The integral of the spin density's size, which is 0.10 μB per atom, changes by −0.36% when squeezed and by +0.37% when stretched, so d ln m/d ln V is 0.18. The net moment doesn't change.", "In this method a strain lowers the structure's energy, so it is mechanically unstable, and these results are for it with its symmetry kept.", "The remaining notes are on the crystal's structure and ground state.", "The magnetic order is undecided, since the lowest states are too close to rank with confidence."]}, "run_times": {"this_property": ["r²SCAN relaxation in a fixed cell, 6 runs (8 atoms, 672 k-points, spin-polarised): from 12 s (1 step) to 32 s (4 steps) on 16 vCPUs (Intel Xeon), summing to 2.1 min."]}}